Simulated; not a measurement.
{"formula": "KMnSn3O8", "space_group": "Cm", "property": "relaxed structure and formation energy", "method": {"name": "r²SCAN+U (U = 1.7 eV on Mn)", "program": "dft", "known_error": "On oxides and halides with a U in our tests, it missed measured formation enthalpies by 0.03 eV per atom and volumes by 1% on average. Its competing phases and elements may have used any of our builds. Put on one zero, their energies agreed within 0.13 meV per atom in nine of ten, but about one magnetic run in fifty ended in another state."}, "notes": ["A learned potential took the relaxation's first steps, and DFT finished it. No distortion of lower symmetry was looked for, except any that an order of spins or orbitals brings, so the crystal may be unstable against one.", "The values with spin–orbit coupling rest on a further run, with no atom moved and the spins started along c. All the others leave it out.", "The hull is built from a list of measured and predicted phases of these elements, in the same method. Most of those were relaxed by a learned potential and then loosely by DFT, which in a few left the potential's cell as it was.", "The energies of the metals with a U, and of O₂, F₂ and Cl₂, each have a shift that is fitted to measured formation enthalpies.", "A label such as Sn1 counts that element's sites, in the structure's order.", "The formation energy is relative to bcc K, Mn's fitted energy, grey Sn and O₂'s fitted energy.", "The relaxed crystal is itself among the listed phases, one from the Materials Project.", "In our tests on oxides, the gap in r²SCAN with a U missed measured ones by 0.5 eV on average, and was about as often too wide as too narrow.", "r²SCAN+U can choose the wrong magnetic order, or give one to a crystal that really has none."], "caution": "Some of these results are doubtful; see the notes after them.", "values": {"formation_energy_eV_per_atom": -1.956, "energy_above_hull_meV_per_atom": 27, "band_gap_eV": 0.18, "gap_is_direct": false, "least_direct_gap_eV": 0.19, "density_g_per_cm3": 5.61, "volume_Å3_per_atom": 13.16, "magnetic_order": "ferromagnetic", "kind_of_order_is_decided_in_this_method": false, "net_moment_μB_per_formula_unit": 4.0, "formation_energy_with_spin_orbit_eV_per_atom": -1.951, "band_gap_with_spin_orbit_eV": 0.18, "dimensions_of_bonding": 3, "is_polar": true, "nearest_neighbours_Å": {"Mn–O": 1.9, "Sn–O": 1.96, "K–O": 2.86}, "neighbours": {"K": "12 O at 2.86 to 3.58 Å and 2 K at 3.21 Å", "Mn": "6 O at 1.90 to 2.15 Å [MnO₆ octahedron, uneven bonds, angles 80 to 103°]", "Sn1, Sn2 and Sn3": "6 O at 1.96 to 2.14 Å [SnO₆ octahedron, angles 79 to 103°]", "O1 and O6": "3 Sn at 2.02 to 2.08 Å and 1 K at 3.44 to 3.58 Å", "O2": "1 Mn at 1.95 Å, 2 Sn at 2.11 Å and 2 K at 3.19 Å", "O3": "1 Mn at 1.90 Å, 2 Sn at 2.04 Å and 1 K at 3.39 Å", "O4 and O5": "3 Sn at 2.08 to 2.14 Å and 2 K at 3.00 to 3.20 Å", "O7": "1 Sn at 2.01 Å, 2 Mn at 2.15 Å and 2 K at 2.86 Å", "O8": "1 Sn at 1.96 Å and 2 Mn at 2.05 Å"}, "shortest_distances_of_other_pairs_Å": {"Mn–Sn": 3.05, "Mn–Mn": 3.21, "Sn–Sn": 3.21, "K–Mn": 3.62, "K–Sn": 3.75}, "lowest_mixture_of_other_formulas": [{"formula": "SnO2", "space_group": "P4_2/mnm", "share_of_atoms": 0.415, "formation_energy_eV_per_atom": -1.968, "structure_is_from": "the Materials Project"}, {"formula": "K2Sn3O7", "space_group": "Pnma", "share_of_atoms": 0.369, "formation_energy_eV_per_atom": -1.972, "structure_is_from": "the Materials Project"}, {"formula": "Mn3O4", "space_group": "I4_1/amd", "share_of_atoms": 0.108, "formation_energy_eV_per_atom": -2.061}, {"formula": "KMn2O4", "space_group": "Pmmn", "share_of_atoms": 0.108, "formation_energy_eV_per_atom": -2.007, "structure_is_by_analogy": true}], "energy_above_that_mixture_meV_per_atom": 27}, "structure": {"cell": {"a": 14.482, "b": 3.209, "c": 10.243, "beta": 134.04}, "sites": [["K", "2a", 0, 0, 0], ["Mn", "2a", 0.3189, 0, 0.1718], ["Sn", "2a", 0.1287, 0, 0.4683], ["Sn", "2a", 0.6564, 0, 0.8202], ["Sn", "2a", 0.8348, 0, 0.4954], ["O", "2a", 0.0288, 0, 0.6941], ["O", "2a", 0.2883, 0, 0.9541], ["O", "2a", 0.323, 0, 0.3609], ["O", "2a", 0.3288, 0, 0.6252], ["O", "2a", 0.6382, 0, 0.3401], ["O", "2a", 0.6585, 0, 0.6233], ["O", "2a", 0.6814, 0, 0.0389], ["O", "2a", 0.9406, 0, 0.2821]], "relaxed_in": "r²SCAN+U (U = 1.7 eV on Mn)", "before_relaxation": {"source": "a calculated one from the Materials Project", "space_group": "Cm", "cell": {"a": 14.756, "b": 3.247, "c": 10.452, "beta": 134.19}, "sites": [["K", "2a", 0, 0, 0], ["Mn", "2a", 0.33, 0, 0.1791], ["Sn", "2a", 0.1389, 0, 0.4754], ["Sn", "2a", 0.666, 0, 0.8257], ["Sn", "2a", 0.844, 0, 0.5029], ["O", "2a", 0.0385, 0, 0.7043], ["O", "2a", 0.2974, 0, 0.955], ["O", "2a", 0.3322, 0, 0.3693], ["O", "2a", 0.3385, 0, 0.6342], ["O", "2a", 0.6471, 0, 0.3467], ["O", "2a", 0.6658, 0, 0.6275], ["O", "2a", 0.6974, 0, 0.0503], ["O", "2a", 0.9493, 0, 0.2859]]}}, "notes_on_the_results": {"notes": ["Through its 6 O, Mn shares edges with 2 Mn and 2 Sn, and corners with 4 Sn. Through their 6 O, Sn1 and Sn3 each share edges with 4 Sn, and corners with 2 Mn and 2 Sn (Sn–O–Sn 128 to 130°). Through its 6 O, Sn2 shares edges with 2 Mn and 2 Sn, and corners with 4 Sn (Sn–O–Sn 128 to 130°). That count leaves out K.", "Another structure of this formula, one from the Materials Project in space group P1, lies 14 meV per atom below the crystal. That structure has a formation energy of −1.971 eV per atom and 13.2 Å³ per atom, and is listed with 13 atoms in its primitive cell. On its own mesh of k-points, that structure's gap is 1.2 eV in r²SCAN+U (a full calculation may find another magnetic order, and a gap that differs by about 1 eV).", "The magnetic order is undecided, since the lowest states are too close to rank with confidence.", "The gap depends on the order: in r²SCAN+U and on the same k-points, another state, with opposed spins and no net moment, has a gap that is 0.13 eV wider.", "Occupations of the d shells' natural orbitals, out of 1 for each spin, with U = 1.7 eV on Mn: Mn, majority 1.00, 0.99 × 3, 0.44 and minority 0.23, 0.17, 0.07, 0.06, 0.04.", "The electrons with a U may settle in several states, and this is the lowest that a search found in this cell.", "The band gap is indirect, from Γ to the zone-boundary point k = (1, 0, 0). Both edges of the gap belong to the majority spin. The least direct gap within one spin lies at the zone-boundary point k = (1, 0, 0). Here k is in the reciprocal axes of the conventional cell.", "Spin–orbit coupling changes the gap by at most a third, and on average narrows the direct gaps by under a third of the least one, so the bands are taken not to be inverted by it."]}, "run_times": {"relaxation_and_ground_state": ["r²SCAN+U single point, 5 runs (13 atoms, spin-polarised): from 18 s (40 k-points, light settings) to 57 s (81 k-points) on 4 vCPUs (Intel Xeon), summing to 3.4 min.", "r²SCAN+U single point, 12 runs (spin-polarised): from 18 s (13 atoms, 144 k-points, light settings) to 95 s (52 atoms, 36 k-points, light settings) on 16 vCPUs, summing to 7.3 min.", "r²SCAN+U search for the lowest filling of the orbitals, 2 runs (13 atoms, 24 k-points, spin-polarised, light settings): 30 to 48 s each on 4 vCPUs (Intel Xeon).", "r²SCAN+U relaxation (13 atoms, 96 k-points, spin-polarised, 5 steps): 29 s on 16 vCPUs (Intel Xeon).", "r²SCAN+U single point with band energies, 2 runs (13 atoms, 300 k-points, spin-polarised): 35 s (bands at 11 k-points) and 81 s (bands at 183 k-points) on 16 vCPUs (Intel Xeon).", "r²SCAN+U single point with band energies (13 atoms, 81 k-points, bands at 14 k-points, spin-polarised): 40 s on 4 vCPUs (Intel Xeon).", "r²SCAN+U+SOC single point with band energies, 2 runs (13 atoms, 81 k-points): 34 s (with a search for the band edges over many further k-points) and 42 s (bands at 14 k-points) on 16 vCPUs (Intel Xeon).", "Together these used 3.3 vCPU-hours."]}}